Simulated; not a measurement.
{"step": "CH2CHNH2* → CHCHNH2* + H*", "face": "NiAl(100)", "about": "Part of a network of reactions for the thermal atomic layer deposition of NiAl on itself. The slab was cut from the crystal at rev-vdW-DF2's lattice (a = 2.881 Å), and is 8.6 Å thick, with its lowest 57% of atoms held and Al outermost. In rev-vdW-DF2 its surface energy is 26% above that of the lowest face that was tried, (110), at chemical potentials midway between those of the film's equilibria with its two neighbouring solids. In rev-vdW-DF2's tests of this slab with Cl, CO and an adatom, a finer k-mesh than the energies' moved an energy of adsorption by up to 0.02 eV (1.4%), a wider cell (where the site was the same) by 0.007 eV (0.4%), and more held layers by 0.03 eV (1.9%), where the percentages are of those energies' mean size.", "method": "Plane-wave PAW DFT in our DFT code. rev-vdW-DF2 made the structures and vibrations, from starts that learned potentials proposed, and r²SCAN+rVV10, optB88-vdW and RPBE are single points on those structures. optB88-vdW is close kin to rev-vdW-DF2, so their agreement shows little, and RPBE has no dispersion, so it binds large fragments too weakly. A star marks what is adsorbed. Each fragment is alone in its cell on a clean face, where a film that grows is crowded and rough. Energies are electronic, with no zero-point energy unless they say so. The slab is Al48Ni36, with its lowest 48 atoms held, in a cell of 1.00 nm² by 25 Å, with a dipole correction. Its k-mesh is 2×2 shifted for structures and 3×3 shifted for energies, which are extrapolated from a Gaussian smearing of 0.2 eV. Each energy had a search for lower electronic states. rev-vdW-DF2's also tested for a magnet, and the other methods have spin only where it found one. Wavenumbers are with the slab held still, so by the reduced mass the stretch of a bond to one of its atoms is too low, by up to about half where that atom is much the lighter. Reactants and products are each at their lowest found, and apart, from runs that aren't among those timed here. Free molecules and solids were relaxed in rev-vdW-DF2 too, in cells and meshes of their own, and each method has one cutoff for them and the slab. Atoms count as bonded within 1.22 times the sum of their covalent radii plus 0.1 Å, and hollows of different stacking aren't told apart.", "search": "The learned potential PET-MAD began 18 scans and 40 guesses with the bonds half made, and refined the lowest, which it also tried at 24 other places. Another learned potential climbed from 32 copies of the lowest tops. DFT tried 2 of the lowest paths, and a lower one may exist. Moves between sites and conformers are taken to be faster than the step. One calculator jumped between all these structures, which is the likely cause of any warning on its trajectory's energy.", "known_errors": ["Against 15 barriers of small molecules on Ru, Rh, Ir and NiAl, derived from measurements (three are those of functionals that match molecular beams, one of them RPBE), the mean absolute error was 0.41 eV (46% of the mean size) in rev-vdW-DF2, 0.50 (55%) in r²SCAN+rVV10, 0.35 (39%) in optB88-vdW and 0.16 (18%) in RPBE. On average rev-vdW-DF2 put the 7 from the gas 0.56 eV (77%) too low, the 5 splittings on the surface 0.29 eV (31%) too low and the 3 recombinations 0.28 eV (22%) too high. In rev-vdW-DF2, 29 differences between them of over 0.2 eV (0.87 on average) were 58% off, and 86% had the right sign. So rev-vdW-DF2 missed our pass mark (0.2 eV and 25%, with differences under 50% off and 85% right in sign). RPBE met it. Trends between faces are barely tested. No measured case had a halogen, a precursor or a large ligand, or was on Mo or a silicide.", "A random 162 steps were searched again on PET-MAD alone, about three times as hard and from another seed. In rev-vdW-DF2 its top was over 0.1 eV lower (about 14% of a typical barrier) in 24, and that much higher in 11. Only 10 of the lower ones were converged saddles that lead to the products, and those were at most 0.5 eV lower.", "As a test of the program alone, VASP made r²SCAN+rVV10 single points on the same structures for 1099 steps of smaller fragments without spin. Its barriers differed from our DFT code's by a mean 0.004 eV (0.6% of their mean size), and by at most 0.03."], "outcome": "The top is a saddle that was converged on DFT's forces, with a negative curvature along its mode. DFT relaxations from its two sides gave the structures before and after it. Those could stop at 0.05 eV/Å, so either may be a shelf and no true minimum.", "top_above_the_reactants_eV": {"rev-vdW-DF2": 1.3, "r²SCAN+rVV10": 1.36, "optB88-vdW": 1.3, "RPBE": 1.42, "range": "0.12 eV, 9% of their mean size (0.06 eV without RPBE)"}, "top_above_the_free_molecule_eV": {"rev-vdW-DF2": -1.29, "r²SCAN+rVV10": -1.46, "optB88-vdW": -1.34, "RPBE": -0.32, "range": "1.14 eV, 103% of their mean size (0.17 eV without RPBE)", "signs": "agree"}, "reaction_energy_eV": {"rev-vdW-DF2": -0.22, "r²SCAN+rVV10": -0.22, "optB88-vdW": -0.27, "RPBE": -0.13, "range": "0.14 eV, 67% of their mean size (0.05 eV without RPBE)", "signs": "agree"}, "rates": {"about": "By transition-state theory, at kT/h over the highest in free energy of the top and the two sides, with no tunnelling, diffusion or count of equivalent paths. Where two fragments meet, a constant is per site, and is to be multiplied by both coverages. The adsorbate's atoms vibrate harmonically on a rigid slab, with imaginary modes and those under 50 cm⁻¹ raised to that, which understates the entropy of what is loosely bound.", "°C": [200, 300, 400], "forward": {"rev-vdW-DF2_zero_point_change_to_the_top_eV": -0.17, "rev-vdW-DF2_prefactor_over_the_top_at_300_°C_per_s": "7.9e+12", "log10_rate_constant_per_s": {"rev-vdW-DF2": [0.8, 3.0, 4.5], "r²SCAN+rVV10": [0.1, 2.4, 4.0], "optB88-vdW": [0.8, 3.0, 4.5], "RPBE": [-0.5, 1.9, 3.6], "range": [1.3, 1.1, 0.9], "range_without_RPBE": [0.7, 0.6, 0.5]}}, "backward": {"rev-vdW-DF2_zero_point_change_to_the_top_eV": -0.03, "rev-vdW-DF2_prefactor_over_the_top_at_300_°C_per_s": "1.2e+13", "log10_rate_constant_per_s": {"rev-vdW-DF2": [-2.7, 0.1, 2.0], "r²SCAN+rVV10": [-3.5, -0.5, 1.5], "optB88-vdW": [-3.3, -0.4, 1.6], "RPBE": [-3.1, -0.3, 1.8], "range": [0.8, 0.6, 0.5], "range_without_RPBE": [0.8, 0.6, 0.5]}}, "from_the_gas": {"about": "Of an ideal gas that is trapped at every collision, and then either leaves or takes this step, on 15 sites a nm².", "collisions_per_site_and_s_at_10_Pa": [12000.0, 11000.0, 10000.0], "log10_chance_per_collision": {"rev-vdW-DF2": [0.0, 0.0, 0.0], "r²SCAN+rVV10": [0.0, 0.0, 0.0], "optB88-vdW": [0.0, 0.0, 0.0], "RPBE": [-1.1, -1.8, -2.3], "range": [1.1, 1.8, 2.3], "range_without_RPBE": [0.0, 0.0, 0.0]}}}, "in_rev-vdW-DF2": {"apart": {"CH2CHNH2*": "C to 1 Al (×2); N to 1 Al", "CHCHNH2*": "C to 2 Al; C to 1 Al; N to 1 Al", "H*": "H to 1 Al"}, "along_the_path": {"before": {"eV_against_the_top_on_the_structures_mesh": -1.3, "parting_C1–H3_Å": 1.11, "bonded": "C to 1 Al (×2); N to 1 Al"}, "top": {"eV_against_the_top_on_the_structures_mesh": 0.0, "parting_C1–H3_Å": 1.85, "bonded": "C to 2 Al; H to 1 Al; C to 1 Al; N to 1 Al"}, "after": {"eV_against_the_top_on_the_structures_mesh": -1.42, "parting_C1–H3_Å": 4.49, "bonded": "C to 2 Al; H to 1 Al; C to 1 Al; N to 1 Al"}}, "at_the_top": {"bonds_to_the_slab_Å": {"C1–Al(s)": [1.98, 2.54], "H3–Al(s)": [1.67], "C4–Al(s)": [2.07], "N6–Al(s)": [2.01]}, "own_bonds_Å": {"C1–H2": 1.1, "C1–C4": 1.52, "C4–H5": 1.11, "C4–N6": 1.53, "N6–H7": 1.03, "N6–H8": 1.03}, "bader_charge_e": -2.11, "bader_charges_e": {"C1": -0.8, "H2": 0.01, "H3": -0.54, "C4": -0.32, "H5": 0.0, "N6": -1.2, "H7": 0.36, "H8": 0.37}, "work_function_eV": {"clean": 4.22, "with_it": 3.69}, "largest_move_of_a_slab_atom_Å": 0.16, "wavenumbers_cm-1": "883i 170 183 225 389 418 500 526 577 643 800 847 948 993 1046 1133 1178 1259 1517 1570 2898 2945 3260 3341", "structure_Å": "C1 0.00 0.00 1.64; H2 -0.48 0.30 2.59; H3 -1.39 -1.21 1.70; C4 1.28 -0.80 1.80; H5 1.78 -0.51 2.75; N6 1.00 -2.30 1.87; H7 1.83 -2.78 2.26; H8 0.20 -2.50 2.49; Al(s) -0.06 1.12 0.01; Al(s) -1.57 -1.19 0.04; Al(s) 2.35 -0.48 0.05; Al(s) 0.79 -2.88 -0.04"}}, "notes": ["No barrier was sought between the gas and its adsorbed state."], "run_times": ["a search for a fragment's poses with the learned potential PET-MAD (92 atoms): 367 s on 16 vCPUs (Intel Xeon).", "a search for a step's saddles with the learned potential PET-MAD (92 atoms): 507 s on 16 vCPUs (AMD EPYC).", "rev-vdW-DF2 search for a saddle and its ends in our DFT code, with the learned potential PET-MAD choosing the steps (92 atoms): 557 s on 16 vCPUs (AMD EPYC).", "rev-vdW-DF2 relaxation of a slab in our DFT code (84 atoms): 53 s on 16 vCPUs (Intel Xeon).", "rev-vdW-DF2 single point on a slab in our DFT code, with a search for lower electronic states, 3 runs (84 to 92 atoms): 25 to 516 s each on 16 vCPUs (AMD EPYC, Intel Xeon).", "r²SCAN+rVV10 single point on a slab in our DFT code, with a search for lower electronic states, 2 runs (84 to 92 atoms): 164 to 214 s each on 16 vCPUs (Intel Xeon).", "optB88-vdW single point on a slab in our DFT code, with a search for lower electronic states, 2 runs (84 to 92 atoms): 37 to 53 s each on 16 vCPUs (AMD EPYC).", "RPBE single point on a slab in our DFT code, with a search for lower electronic states, 2 runs (84 to 92 atoms): 42 to 58 s each on 16 vCPUs (Intel Xeon).", "searches for saddles and their ends with a learned potential, and not DFT (92 atoms): 23 s on one shared H100.", "rev-vdW-DF2 force constants of an adsorbate by finite differences in our DFT code, 2 runs (92 atoms): 295 to 307 s each on 16 vCPUs (AMD EPYC)."]}